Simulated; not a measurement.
{"formula": "BaHTe", "space_group": "R3m", "property": "electric field gradients and quadrupole couplings", "method": {"name": "r²SCAN+rVV10", "program": "dft", "known_error": "In our tests on 74 crystals, 83 quadrupole couplings of various elements lay typically 10% from the measured ones, and within 25% four times in five, though small ones can be far off."}, "notes": ["The gradients are for atoms at rest. Vzz is the tensor's principal value of largest size. A coupling is the size of eQVzz/h, for the isotope's tabulated quadrupole moment Q (Stone, IAEA, INDC(NDS)-0833, 2021). A site's number counts its element's sites in the structure's order.", "Spin–orbit coupling is left out, which can move the gradients at and beside Te. In our tests it moved some heavy elements' by next to nothing, and Bi's in Bi₂Se₃ by over half.", "Our tests had no ²H.", "The remaining notes are on the crystal's structure and ground state.", "The gap in r²SCAN+rVV10 is typically 20 to 30% too narrow, by our tests.", "With spin–orbit coupling a gap in r²SCAN+rVV10 is usually too narrow, so it needn't be nearer the real one than the gap without."], "structure": {"cell": {"a": 4.874, "c": 25.603}, "sites": [["Ba", "3a", 0, 0, 0], ["Ba", "3a", 0, 0, 0.1693], ["H", "3a", 0, 0, 0.3233], ["H", "3a", 0, 0, 0.3531], ["Te", "3a", 0, 0, 0.5832], ["Te", "3a", 0, 0, 0.7533]], "relaxed_in": "r²SCAN+rVV10", "starting_structure": "a calculated one from the Alexandria database"}, "values": {"sites": {"Ba1": {"Vzz_1e21_V_per_m2": -2.4, "asymmetry": 0.0, "Vzz_axis": "along c", "isotope": "137Ba", "quadrupole_coupling_size_MHz": 13.7, "highest_NQR_line_MHz": 6.85}, "Ba2": {"Vzz_1e21_V_per_m2": -0.75, "asymmetry": 0.0, "Vzz_axis": "along c", "isotope": "137Ba", "quadrupole_coupling_size_MHz": 4.29, "highest_NQR_line_MHz": 2.14}, "H1": {"Vzz_1e21_V_per_m2": 2.68, "asymmetry": 0.0, "isotope": "2H", "quadrupole_coupling_size_MHz": 0.185, "highest_NQR_line_MHz": 0.139}, "H2": {"Vzz_1e21_V_per_m2": 2.63, "asymmetry": 0.0, "isotope": "2H", "quadrupole_coupling_size_MHz": 0.182, "highest_NQR_line_MHz": 0.136}, "Te1": {"Vzz_1e21_V_per_m2": -0.73, "asymmetry": 0.0}, "Te2": {"Vzz_1e21_V_per_m2": 0.64, "asymmetry": 0.0}}}, "ground_state": {"method": "r²SCAN+rVV10", "program": "dft", "energy_above_hull_meV_per_atom": 29, "magnetic_order": "none"}, "run_times": {"this_property": ["r²SCAN+rVV10 single point with electric field gradients (6 atoms, 256 k-points): 10 s on 4 vCPUs (AMD EPYC)."]}}